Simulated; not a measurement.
{"formula": "Co3AsO8", "space_group": "C2/m", "property": "effective masses", "method": {"name": "r²SCAN+U without spin–orbit coupling or phonons, as the bare bands' conductivity masses, averaged over each edge's carriers at 300 K", "program": "The DFT code and BoltzTraP2 26.3.1"}, "notes": ["A carrier's mass is the harmonic mean over directions.", "The distance to the next band is the least at one k-point, among the states within 0.1 eV of the edge.", "The moments are held in their order, which a real crystal may have lost at 300 K. Another order, even of nearly the same energy, can halve or double a heavy mass.", "These masses can depend strongly on the U, and with the same U two codes differed by a quarter in one of our tests. Real carriers in such a crystal may hop as small polarons, which are left out.", "The remaining notes are on the crystal's structure and ground state.", "In our tests on oxides, the gap in r²SCAN with a U missed measured ones by 0.5 eV on average, and was about as often too wide as too narrow.", "r²SCAN+U can choose the wrong magnetic order, or give one to a crystal that really has none.", "With a U, an order of the d orbitals can distort a crystal far more than it really does."], "caution": "Some of these results are doubtful; see the notes after them.", "structure": {"cell": {"a": 9.64, "b": 5.616, "c": 5.621, "beta": 125.65}, "sites": [["Co", "2a", 0, 0, 0], ["Co", "4e", 0.25, 0.25, 0], ["As", "2c", 0, 0, 0.5], ["O", "4i", 0.2351, 0, 0.7544], ["O", "4i", 0.2412, 0, 0.2043], ["O", "8j", 0.012, 0.2224, 0.7547]], "relaxed_in": "r²SCAN+U (U = 2.3 eV on Co)", "starting_structure": "a calculated one, made by putting other elements into a structure from the Materials Project or the Crystallography Open Database and relaxing it with the learned potential PET-OMat"}, "values": {"electron_mass_mₑ": 4.0, "electron_masses_by_direction_mₑ": {"at 13° from the normal to the ab plane": 3.3, "at 13° from a": 4.0, "along b": 5.2}, "electron_density_of_states_mass_mₑ": 2.6, "effective_density_of_conduction_states_at_300_K_per_cm3": 1.1e+20, "distance_to_the_next_conduction_band_of_its_spin_eV": 0.01, "hole_mass_mₑ": 3.8, "hole_masses_by_direction_mₑ": {"at 25° from [101]": 3.0, "at 10° from [10−1]": 4.1, "along b": 4.6}, "hole_density_of_states_mass_mₑ": 6.8, "effective_density_of_valence_states_at_300_K_per_cm3": 4.4e+20, "distance_to_the_next_valence_band_of_its_spin_eV": 0.0}, "ground_state": {"method": "r²SCAN+U", "program": "dft", "energy_above_hull_meV_per_atom": 139, "magnetic_order": "antiferromagnetic"}, "notes_on_the_results": {"notes": ["The gap of these bands, 1.53 eV, is well under HSE06's, 2.60, but HSE06 can overstate the gaps of such compounds, so either may be the nearer.", "The magnetic cell is twice as large as the crystal's primitive cell. That folds the bands, so the next band can be the same one, brought from another wavevector.", "A check of the slopes at some points suggests that the interpolation makes the electrons about 8% too heavy.", "The remaining notes are on the crystal's structure and ground state.", "The crystal's relaxation began in space group R-3m with 12 atoms in the primitive cell, and didn't keep that symmetry."], "on_the_method": {"known_error": "We have no test on magnets or on bands as narrow as its electrons' and holes', whose masses depend strongly on the functional and the U, and whose real carriers often hop as small polarons."}}, "run_times": {"this_property": ["r²SCAN+U single point with band energies, 6 runs (24 atoms, 192 k-points, spin-polarised): from 41 s (bands at 62 k-points) to 78 s (bands at 320 k-points) on 16 vCPUs (AMD EPYC), summing to 7.0 min.", "BoltzTraP2, band interpolation and Boltzmann transport (24 atoms, 24 bands, 643 irreducible k-points): 48 s on 4 vCPUs (AMD EPYC).", "Together these used 1.9 vCPU-hours."]}}